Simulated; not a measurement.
{"formula": "CuInP2Se6", "space_group": "P-31c", "property": "Seebeck coefficient against doping and temperature", "of": {"carriers": "holes"}, "method": {"name": "Boltzmann equation at a constant relaxation time, on r²SCAN's bands with spin–orbit coupling and without rVV10", "program": "The DFT code and BoltzTraP2 26.3.1", "known_error": "In our tests on 18 doped crystals with gaps under 1 eV in r²SCAN, it missed 76 measured coefficients by 24 μV/K in the median, and nine in ten by under 100. Our checks add no k-points between the lines that a note describes, so a value can occasionally be off by several times what they show, above all where many bands cross near an edge, as in a supercell."}, "notes": ["The undoped values hang on the gap, and the coefficient above all on the assumption that electrons and holes have the same relaxation time. At 300 K they hold only for a perfect crystal, since a real one's defects can outnumber so few carriers.", "Each mass is that of one parabolic band with as many holes and the same conductivity or Seebeck coefficient. Those are of the holes alone, and count the undoped crystal's own among them.", "The values without an axis are for grains of all orientations side by side.", "While one sign of carrier conducts, the coefficient depends on how the relaxation time changes with energy, and not on its length. The second set of values has scattering in proportion to the density of states, which in doped crystals missed measurements by more, nearly always falling short, and sometimes had the wrong sign.", "Doping only moves the Fermi level in the static crystal's bands, which is crude at 10²¹ per cm³. Phonon drag and polarons are left out, and whether the crystal can be so doped or so heated isn't calculated.", "The remaining notes are on the crystal's structure and ground state.", "A real form can lie above another if it is made at high pressure or temperature. DFT can also misrank two forms, as r²SCAN puts rutile above anatase, and hcp Co above bcc.", "r²SCAN+rVV10 puts Cu's and Ag's filled d levels too high, so such a compound's gap is typically 0.6 to 1.1 eV too narrow, and can close."], "caution": "Some of these results are doubtful; see the notes after them.", "structure": {"cell": {"a": 6.369, "c": 13.322}, "sites": [["Cu", "2c", "1/3", "2/3", 0.25], ["In", "2a", 0, 0, 0.25], ["P", "4f", "1/3", "2/3", 0.6657], ["Se", "12i", 0.0064, 0.3474, 0.1225]], "relaxed_in": "r²SCAN+rVV10", "starting_structure": "a calculated one from the Materials Project"}, "values": {"net_doping_per_cm3": [1e+18, 1e+19, 1e+20, 1e+21], "seebeck_coefficient_microvolt_per_K": {"300 K": [704, 506, 312, 130], "600 K": [-262, 510, 382, 188], "900 K": [-294, -241, 328, 212]}, "seebeck_coefficient_with_scattering_by_density_of_states_microvolt_per_K": {"300 K": [575, 380, 195, 68], "600 K": [-454, -493, 239, 138], "900 K": [-240, -294, -392, 96]}, "seebeck_coefficient_by_axis_microvolt_per_K": {"a": {"300 K": [703, 505, 312, 137], "600 K": [-317, 496, 391, 199], "900 K": [-303, -270, 315, 222]}, "c": {"300 K": [706, 508, 312, 120], "600 K": [null, null, null, null], "900 K": [-256, null, null, null]}}, "conductivity_over_relaxation_time_1e18_per_ohm_m_s": {"300 K": [0.0093, 0.092, 0.9, 7.2], "600 K": [0.034, 0.06, 0.56, 5.0], "900 K": [0.58, 0.35, 0.45, 3.8]}, "conductivity_over_relaxation_time_by_axis_1e18_per_ohm_m_s": {"a": {"300 K": [0.008, 0.08, 0.77, 6.2], "600 K": [0.039, 0.055, 0.51, 4.6], "900 K": [0.7, 0.4, 0.43, 3.6]}, "c": {"300 K": [0.012, 0.12, 1.2, 9.5], "600 K": [0.024, null, null, null], "900 K": [0.36, 0.23, null, null]}}, "undoped_seebeck_coefficient_microvolt_per_K": {"300 K": -759, "600 K": -394, "900 K": -294}, "undoped_seebeck_coefficient_with_scattering_by_density_of_states_microvolt_per_K": {"300 K": -848, "600 K": -384, "900 K": -234}, "undoped_seebeck_coefficient_by_axis_microvolt_per_K": {"a": {"300 K": -797, "600 K": -408, "900 K": -302}, "c": {"300 K": -615, "600 K": -342, "900 K": -261}}, "undoped_conductivity_over_relaxation_time_1e18_per_ohm_m_s": {"300 K": 0.00012, "600 K": 0.067, "900 K": 0.63}, "undoped_conductivity_over_relaxation_time_by_axis_1e18_per_ohm_m_s": {"a": {"300 K": 0.00015, "600 K": 0.079, "900 K": 0.75}, "c": {"300 K": 7.8e-05, "600 K": 0.041, "900 K": 0.38}}, "undoped_carriers_of_each_sign_per_cm3": {"300 K": 840000000000000.0, "600 K": 5.1e+17, "900 K": 5.9e+18}, "fermi_level_below_the_valence_band_top_eV": {"300 K": [-0.14, -0.08, -0.02, 0.06], "600 K": [-0.34, -0.23, -0.11, 0.02], "900 K": [-0.44, -0.39, -0.23, -0.04]}, "conductivity_mass_in_electron_masses": {"300 K": [3.0, 3.1, 3.1, 3.9], "600 K": [4.9, 5.0, 5.0, 5.6], "900 K": [6.8, 6.8, 6.9, 7.5]}, "seebeck_mass_in_electron_masses": {"300 K": [5.1, 5.1, 5.2, 5.0], "600 K": [4.6, 4.6, 4.6, 4.3], "900 K": [3.8, 3.8, 3.8, 3.6]}, "highest_power_factor_over_relaxation_time_1e10_W_per_m_K2_s": {"300 K": 13, "600 K": 18, "900 K": 17}, "doping_at_that_power_factor_per_cm3": {"300 K": 5e+20, "600 K": 1e+21, "900 K": 1e+21}, "seebeck_coefficient_at_that_power_factor_microvolt_per_K": {"300 K": 176, "600 K": 188, "900 K": 212}, "gap_of_these_bands_eV": 0.53}, "ground_state": {"method": "r²SCAN+rVV10", "program": "dft", "energy_above_hull_meV_per_atom": 13, "magnetic_order": "none"}, "notes_on_the_results": {"notes": ["The undoped crystal's own electrons and holes change the coefficient by 10 μV/K or more up to 10¹⁹ per cm³ at 600 K and up to 10²⁰ at 900 K, and the second set's often at heavier doping and lower temperature too. Those values, of which some even have their sign reversed, hang on the gap, and on giving electrons and holes the same relaxation time. r²SCAN usually makes a gap too narrow.", "The bands have a gap of 0.53 eV, against a gap of 0.55 eV without spin–orbit coupling.", "The sums count the calculated bands' states within 1.2 eV of the band edges, with BoltzTraP2's limit on the Fermi function's argument (fd._FD_XMAX) set to 60. For the second set, our script finds the mean squared velocity at each energy in bins of 0.005 meV, on up to eight randomly shifted k-meshes.", "BoltzTraP2 interpolated the bands from 126 k-points that symmetry leaves distinct, and misses further points near the edges by about 1 meV. The crystal's lattice planes lie up to 13.3 Å apart, so each k-point near a band edge was put on a line of 12 across the zone, at right angles to those planes. As a check, the sums were repeated with lines of half as many, and with a Fourier series that is smoother from one line to the next, each time with other random shifts. That changes the given tables of Seebeck coefficients and conductivities by 5% or less, with a coefficient's size taken as at least 86 μV/K and at most 500. Any that it changes by over 5%, or doesn't give, is null, as is an axis's coefficient wherever its conductivity is. So is any mass or power factor that rests on one, or itself changes by over 10%, or whose best doping isn't settled.", "The highest power factor is sought among the dopings of 10¹⁷ to 10²¹ per cm³ that give the coefficient the carriers' own sign, and leave the Fermi level within 0.5 eV of the gap. At 600 and 900 K it is still rising at one of those limits.", "The remaining notes are on the crystal's structure and ground state.", "The crystal lies 13 meV per atom above another structure of this formula, one from our own calculations in space group P31c."]}, "run_times": {"this_property": ["r²SCAN single point, 2 runs (20 atoms): 15 s (32 k-points) and 24 s (108 k-points) on 4 vCPUs (AMD EPYC).", "r²SCAN single point with band energies, 3 runs (20 atoms, 75 k-points): from 6 s (bands at 12 k-points) to 17 s (bands at 53 k-points) on 16 vCPUs (AMD EPYC), summing to 37 s.", "r²SCAN+SOC single point with band energies, 3 runs (20 atoms, 48 k-points): from 20 s (bands at 6 k-points) to 67 s (bands at 65 k-points) on 16 vCPUs (AMD EPYC), summing to 1.9 min.", "r²SCAN+SOC single point with band energies (20 atoms, 48 k-points, bands at 76 k-points): 2.5 min on 16 vCPUs (Intel Xeon).", "BoltzTraP2, band interpolation and Boltzmann transport, 3 runs (20 atoms, 12 bands): from 9 s to 11 s (both of those: 126 irreducible k-points) on 4 vCPUs (AMD EPYC), summing to 31 s.", "Together these used 86 vCPU-minutes."]}}